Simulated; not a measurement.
{"formula": "HfO2", "space_group": "Fm-3m", "property": "band gap under pressure", "method": {"name": "r²SCAN, from cells of slightly less and more volume with the shape and atoms relaxed, at 0 K", "program": "dft", "known_error": "In our tests of r²SCAN on nine mostly stiff crystals without moments, the gap's dE/d ln V was on average 1.0 eV from the measured one and its dE/dP 7 meV per GPa, though a soft crystal's error per GPa can be many times that."}, "notes": ["The slopes leave out spin–orbit coupling, which can change them.", "The remaining notes are on the crystal's structure and ground state.", "The gap in r²SCAN is typically 20 to 30% too narrow, by our tests."], "values": {"gap_slope_with_pressure_meV_per_GPa": 9.9, "gap_slope_with_log_volume_eV": -2.69, "least_direct_gap_slope_with_log_volume_eV": -2.69, "hydrostatic_bulk_modulus_GPa": 271}, "measured": ["Measured on HfO2 (PbCl2 type, Pnma): bulk modulus 340 GPa."], "structure": {"cell": {"a": 5.058}, "sites": [["Hf", "4a", 0, 0, 0], ["O", "8c", 0.25, 0.25, 0.25]], "relaxed_in": "r²SCAN", "starting_structure": "a calculated one from the Materials Project"}, "ground_state": {"method": "r²SCAN", "program": "dft", "energy_above_hull_meV_per_atom": 81, "band_gap_eV": 4.3, "band_gap_with_spin_orbit_eV": 4.31, "magnetic_order": "none"}, "notes_on_the_results": {"notes": ["With 2% less and more volume (steps of 0.02 in ln V), and the shape and atoms relaxed, the pressure changes by +5.65 and −5.20 GPa, which is a bulk modulus of 271 GPa.", "The r²SCAN gap changes by +53 meV when squeezed and by −54 meV when stretched, so dE/d ln V is −2.69 eV and dE/dP is 9.9 meV per GPa.", "The gap stays direct, so the least direct gap has nearly the same slope.", "The remaining notes are on the crystal's structure and ground state.", "The crystal lies 81 meV per atom above another structure of this formula, a measured one (COD 1528988) in space group P2_1/c."]}, "run_times": {"this_property": ["r²SCAN relaxation in a fixed cell, 3 runs (3 atoms, 11×11×11 k-mesh, 1 step): 3 to 4 s each on 4 vCPUs (AMD EPYC), summing to 11 s.", "r²SCAN single point with band energies, 3 runs (3 atoms, 7×7×7 k-mesh, bands at 31 k-points): 4 to 5 s each on 4 vCPUs (AMD EPYC), summing to 14 s.", "Together these used 1.7 vCPU-minutes."]}}